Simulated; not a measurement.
{"formula": "C7H9AuCl2N", "space_group": "C2/m", "property": "spin–orbit splittings at the band edges", "method": {"name": "r²SCAN with spin–orbit coupling", "program": "dft", "known_error": "In our tests on 11 semiconductors with no atom heavier than tellurium, r²SCAN's split-off energies were typically 5% under the measured ones (in Carrier and Wei, arXiv:cond-mat/0403409), while its gaps are usually too narrow, and its spin splittings have had only one test against measurement (Sakano et al., arXiv:1205.3005)."}, "notes": ["The bands, and so the gap, were made self-consistent with spin–orbit coupling, with no atom moved.", "The crystal has an inversion, which with time reversal keeps every level twofold, so no band's spins are split.", "Coordinates of k are in the reciprocal axes of the conventional cell."], "caution": "The crystal's structure or ground state is in some doubt; see the notes after the results.", "structure": {"cell": {"a": 17.562, "b": 6.556, "c": 8.025, "beta": 109.47}, "sites": [["N", "4i", 0.1191, 0, 0.1623], ["H", "4i", 0.0136, 0, 0.3223], ["H", "4i", 0.0945, 0, 0.8279], ["H", "4i", 0.2305, 0, 0.5921], ["H", "4i", 0.3059, 0, 0.1363], ["H", "4i", 0.3425, 0, 0.4667], ["H", "8j", 0.0785, 0.1352, 0.5047], ["H", "8j", 0.1852, 0.1346, 0.8549], ["Au", "2a", 0, 0, 0], ["Au", "2b", 0, 0.5, 0], ["C", "4i", 0.0733, 0, 0.4218], ["C", "4i", 0.138, 0, 0.3405], ["C", "4i", 0.1593, 0, 0.8961], ["C", "4i", 0.1792, 0, 0.0915], ["C", "4i", 0.2179, 0, 0.4507], ["C", "4i", 0.2598, 0, 0.1986], ["C", "4i", 0.2799, 0, 0.3805], ["Cl", "4i", 0.362, 0, 0.8648], ["Cl", "4i", 0.4826, 0, 0.2731]], "relaxed_in": "r²SCAN+rVV10", "starting_structure": "a measured one from the Crystallography Open Database"}, "values": {"r²SCAN_gap_without_the_coupling_eV": 1.45, "r²SCAN_gap_with_the_coupling_eV": 1.37, "valence_top_at": "zone-boundary point k = (1, 0, −0.5)", "conduction_bottom_at": "near k = (0, 0.4, 0)", "valence_spin_splitting_meV": 0, "valence_spin_splitting_coefficient_α_eV_Å": 0, "conduction_spin_splitting_meV": 0, "conduction_spin_splitting_coefficient_α_eV_Å": 0}, "ground_state": {"method": "r²SCAN+rVV10", "program": "dft", "energy_above_hull_meV_per_atom": 175, "magnetic_order": "none"}, "notes_on_the_results": {"notes": ["Without the coupling, neither edge is a threefold level that lies clear of the other bands, so no split-off energy is given.", "The remaining notes are on the crystal's structure and ground state.", "Its volume ends 8% smaller than in the measured structure from which it began. The calculation leaves out thermal and zero-point expansion.", "In our tests on crystals of molecules, so narrow a gap in r²SCAN+rVV10 was typically 25 to 40% narrower than HSE06's."]}, "run_times": {"this_property": ["r²SCAN single point, 2 runs (40 atoms): 4 s (30 k-points) and 26 s (100 k-points) on 16 vCPUs.", "r²SCAN single point with band energies, 2 runs (40 atoms, 30 k-points): 7 s (bands at 59 k-points) and 9 s (bands at 74 k-points) on 16 vCPUs (AMD EPYC).", "r²SCAN+SOC single point with band energies (40 atoms, 30 k-points, with a search for the band edges over many further k-points): 12 s on 16 vCPUs (AMD EPYC).", "Together these used 15 vCPU-minutes."]}}